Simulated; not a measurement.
{"reaction": "Ge(SiH3)Cl3 → Ge(SiH3)Cl2 + Cl", "what": "Loss of Cl from trichloro(silyl)germane as a radical, in the gas", "ligands": {"SiH3": "silyl"}, "about": "Each species is calculated as one uncharged molecule in vacuum, in its lowest form found, whatever its form in a real solid, liquid or vapour. Molecules are chosen to fill series, and some have never been made.", "series": ["Loss of Cl from M(SiH3)Cl3 as a radical, in the gas", "Loss of X from Ge(SiH3)X3 as a radical, in the gas", "Loss of Cl from GeCl3Z as a radical, in the gas"], "method": {"program": "The DFT code, in Gaussian basis sets, with all electrons and scalar relativity (X2C).", "structures": "Shapes, conformers and spins were searched with the learned potential OrbMol-v2. The lowest few of each spin were then relaxed in PBE0-D3(BJ), which also gave the harmonic vibrations. That used x2c-TZVPPall on C and H, and the energies' basis on other atoms.", "energies": "Single points on those structures, each with a search for lower electronic states, in x2c-TZVPPall (quadruple zeta from K on) with added diffuse functions, and with no counterpoise correction. Open shells are unrestricted, and so is a singlet where that lowers it. Each species has the spin that is lowest in ωB97M-V, which is the main method. ωB97M(2) is a double hybrid.", "CCSD(T)": "On restricted Hartree–Fock orbitals, in x2c-TZVPPall, plus MP2's change on going to x2c-QZVPPall with added diffuse functions. Hf to Hg instead have cc-pwCVTZ-PP and cc-pwCVQZ-PP, with core potentials. The valence is correlated, with any shells just under it, and the rest is frozen. It isn't extrapolated to a complete basis.", "thermal_terms": "An ideal gas at 1 bar, of rigid rotors with PBE0-D3(BJ)'s unscaled harmonic vibrations. The entropy of modes under about 100 cm⁻¹ is damped by Grimme's formula. Only one conformer counts, so entropies and free energies of floppy molecules are rough. All the methods share these terms, and the spin–orbit shift.", "charges_and_bond_orders": "Intrinsic charges and spin populations come from the DFT code's own form of intrinsic atomic orbitals, and bond orders are Wiberg–Mayer indices in similar orbitals.", "spin_orbit_coupling": "Only degenerate radicals' first-order lowering is counted, from their PBE0 orbitals, or for a free atom from the DFT code's built-in PBE atom."}, "check_against_measurements": "On 36 measured main-group bond enthalpies (nearly all to H, halogens or alkyls, and none of them to Ga or In), ωB97M-V is off by a mean of 10 kJ/mol (3.1%), and passes the marks that were set beforehand. Its changes between like molecules are 18% off, and 40 of the 40 clear ones have the right sign. The other methods' mean errors are PBE0-D3(BJ) 4.7% on 39, r²SCAN-D4 5.4% on 39, ωB97M(2) 3.3%, CCSD(T) 3.3% on 38. Cases that the two ωB97M functionals were probably fitted to don't count for those.", "check_of_the_search": "Of 139 random reactions that were searched again, with 2.5 times the effort and other random starts, 0 of 263 species and 2 of 32 saddles came out over 4 kJ/mol lower. The largest fall in a barrier was 41 kJ/mol (13%). The reaction enthalpies moved by a mean of 0.1 kJ/mol (0.04%). That leaves out 1 whose repeat hadn't ended.", "products_less_reactants": {"enthalpy_at_298_K_kJ_per_mol": {"ωB97M-V": 376.3, "PBE0-D3(BJ)": 372.1, "r²SCAN-D4": 369.9, "ωB97M(2)": 382.4, "CCSD(T)": 376.7}, "agreement": "The 5 values agree on its sign. They span 12 kJ/mol, or 3% of ωB97M-V's.", "its_parts_kJ_per_mol": {"ωB97M-V electronic energy": 383.1, "spin–orbit shift": -3.7, "PBE0-D3(BJ) zero-point energy": -5.6, "heating to 298 K": 2.5}, "PBE0-D3(BJ)_entropy_at_298_K_J_per_mol_K": 150, "ωB97M-V_Gibbs_energy_at_1_bar_kJ_per_mol": {"298 K": 332, "500 K": 301, "700 K": 270}, "D3(BJ)_dispersion's_part_of_PBE0's_value_kJ_per_mol": 7.1}, "the_broken_bond_in_PBE0-D3(BJ)": {"ligand": "Cl", "distances_Å": {"Ge–Cl": 2.142}, "bond_order": 0.88, "relaxed_force_constant_N_per_m": 243, "ligand's_intrinsic_charge_e": -0.3, "ligand's_Bader_charge_e": -0.54, "electronic_energy_to_part_the_unrelaxed_fragments_kJ_per_mol": 383, "their_relaxation_afterwards_kJ_per_mol": {"the rest": -5, "the ligand": 0}}, "ceilings_on_the_rate": {"method": "A rough ceiling, as no path was searched: the equilibrium constant, times the rate at which the two products would rejoin if every collision of hard spheres 5 Å across did so, and at most kT/h. A barrier to rejoining, a change of spin or the need to line up makes the real rate lower, perhaps by powers of ten. It's the forward rate alone, in the high-pressure limit, so a small molecule at a reactor's pressure can be far slower, and a surface far faster. The rates aren't checked against measurements, and an error of 10 kJ/mol changes one 8-fold at 300 °C. The methods share their entropies, whose error can be tenfold too, and isn't in the spread.", "200 °C": {"log10_of_the_rate_per_s": {"ωB97M-V": -23.8, "PBE0-D3(BJ)": -23.4, "r²SCAN-D4": -23.1, "ωB97M(2)": -24.5, "CCSD(T)": -23.9}, "spread_across_methods_in_powers_of_ten": 1.4, "in_ωB97M-V": {"set_by": "the products' parting", "ΔH_kJ_per_mol": 376, "log10_of_the_prefactor_of_exp(−ΔH/RT)_per_s": 17.7}}, "300 °C": {"log10_of_the_rate_per_s": {"ωB97M-V": -16.6, "PBE0-D3(BJ)": -16.2, "r²SCAN-D4": -16.0, "ωB97M(2)": -17.2, "CCSD(T)": -16.6}, "spread_across_methods_in_powers_of_ten": 1.1, "in_ωB97M-V": {"set_by": "the products' parting", "ΔH_kJ_per_mol": 376, "log10_of_the_prefactor_of_exp(−ΔH/RT)_per_s": 17.7}}, "400 °C": {"log10_of_the_rate_per_s": {"ωB97M-V": -11.5, "PBE0-D3(BJ)": -11.2, "r²SCAN-D4": -11.0, "ωB97M(2)": -12.0, "CCSD(T)": -11.6}, "spread_across_methods_in_powers_of_ten": 1.0, "in_ωB97M-V": {"set_by": "the products' parting", "ΔH_kJ_per_mol": 376, "log10_of_the_prefactor_of_exp(−ΔH/RT)_per_s": 17.7}}}, "species": [{"species": "Ge(SiH3)Cl3", "name": "trichloro(silyl)germane", "formula": "H3Cl3GeSi", "spin": "singlet", "starts_relaxed": {"by the learned potential": 16, "by DFT, until clearly higher": 4}, "in_PBE0-D3(BJ)": {"bonds_to_the_centre": [{"ligand": "SiH3", "count": 1, "distances_Å": {"Ge–Si": 2.377}, "bond_order": 0.89, "relaxed_force_constant_N_per_m": 160, "ligand's_intrinsic_charge_e": 0.11}, {"ligand": "Cl", "count": 3, "distances_Å": {"Ge–Cl": 2.142}, "bond_order": 0.88, "relaxed_force_constant_N_per_m": 243, "ligand's_intrinsic_charge_e": -0.3}], "angles_degrees": {"Cl–Ge–Cl": [107], "Cl–Ge–Si": [112]}, "centre's_charge_e": {"intrinsic": 0.78, "Bader": 1.11}, "dipole_moment_D": 3.04, "highest_filled_level_eV": -8.7, "orbital_gap_eV": 6.96, "zero_point_energy_kJ_per_mol": 76.6, "entropy_at_298_K_J_per_mol_K": 389, "strongest_harmonic_infrared_bands_[cm⁻¹,km/mol]": [[425, 206], [842, 279], [926, 71], [2236, 33], [2263, 87]], "atoms_Å": "Ge 0.000 0.000 0.000; Si -1.368 -1.461 -1.281; H -0.466 -2.243 -2.157; H -2.091 -2.327 -0.324; H -2.294 -0.612 -2.064; Cl -1.154 1.210 1.339; Cl 1.416 -1.073 1.197; Cl 1.122 1.340 -1.238"}}, {"species": "Ge(SiH3)Cl2", "name": "dichloro(silyl)germanium", "formula": "H3Cl2GeSi", "spin": "doublet", "⟨S²⟩_in_ωB97M-V": 0.754, "starts_relaxed": {"by the learned potential": 24, "by DFT, until clearly higher": 4}, "in_PBE0-D3(BJ)": {"bonds_to_the_centre": [{"ligand": "SiH3", "count": 1, "distances_Å": {"Ge–Si": 2.43}, "bond_order": 0.9, "relaxed_force_constant_N_per_m": 117, "ligand's_intrinsic_charge_e": 0.1}, {"ligand": "Cl", "count": 2, "distances_Å": {"Ge–Cl": 2.169}, "bond_order": 0.95, "relaxed_force_constant_N_per_m": 217, "ligand's_intrinsic_charge_e": -0.3}], "angles_degrees": {"Cl–Ge–Cl": [106], "Cl–Ge–Si": [107]}, "centre's_charge_e": {"intrinsic": 0.5, "Bader": 0.83}, "centre's_intrinsic_spin_population": 0.65, "dipole_moment_D": 2.78, "highest_filled_level_eV": -6.68, "orbital_gap_eV": 2.82, "zero_point_energy_kJ_per_mol": 70.9, "entropy_at_298_K_J_per_mol_K": 373, "strongest_harmonic_infrared_bands_[cm⁻¹,km/mol]": [[400, 142], [826, 314], [925, 74], [2221, 37], [2251, 105]], "atoms_Å": "Ge 0.000 0.000 0.000; Si -0.501 -1.945 -1.367; H -1.783 -2.534 -0.912; H -0.586 -1.471 -2.768; H 0.626 -2.891 -1.190; Cl -1.689 1.350 -0.175; Cl 0.011 -0.667 2.064"}}, {"species": "Cl", "name": "chlorine atom", "formula": "Cl", "smiles": "[Cl]", "spin": "doublet", "⟨S²⟩_in_ωB97M-V": 0.752}], "run_times": ["search over shapes, conformers and spins, with the learned potential OrbMol-v2, 2 runs (7 to 8 atoms): 29 to 34 s each on 4 vCPUs (AMD EPYC).", "PBE0-D3(BJ) relaxations and vibrations, in the DFT code, 3 runs (1 to 8 atoms): 5 to 543 s each on 4 vCPUs (AMD EPYC, Intel Xeon).", "single points in four functionals, with PBE0's charges and bond orders, in the DFT code, 3 runs (1 to 8 atoms): 7 to 87 s each on 4 vCPUs (AMD EPYC, Intel Xeon).", "CCSD(T) in a triple-zeta basis, and MP2 in a quadruple-zeta one, in the DFT code (8 atoms): 35 s on 16 vCPUs (AMD EPYC).", "CCSD(T) in a triple-zeta basis, and MP2 in a quadruple-zeta one, in the DFT code (7 atoms): 157 s on 8 vCPUs (AMD EPYC).", "CCSD(T) in a triple-zeta basis, and MP2 in a quadruple-zeta one, in the DFT code (1 atoms): 4 s on 4 vCPUs (AMD EPYC).", "PBE0-D3(BJ) single points of the two unrelaxed fragments, in the DFT code (7 atoms): 7 s on 4 vCPUs (AMD EPYC)."]}